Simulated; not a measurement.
{"formula": "BaZn2F7", "space_group": "Cmmm", "property": "band gap", "method": {"name": "HSE06, without phonons or spin–orbit coupling", "program": "dft", "known_error": "In our tests HSE06 and r²SCAN disagreed on which magnets are half-metals, as on Co₂MnSi and Co₂FeSi, and we have no test of one spin's gap against measurement."}, "notes": ["HSE06 exaggerates a metal's splitting of the spins, and can make a half-metal of one that really has no such gap, or no moments.", "The calculation keeps the crystal's symmetry, so it could miss a gap that needs orbitals or charges to order, or atoms to pair.", "The remaining notes are on the crystal's structure and ground state.", "r²SCAN can give a metal moments that are too large, or that the real one lacks, and can choose the wrong order."], "caution": "The crystal's structure or ground state is in some doubt; see the notes after the results.", "structure": {"cell": {"a": 6.426, "b": 10.471, "c": 3.901}, "sites": [["Ba", "2a", 0, 0, 0], ["Zn", "4j", 0, 0.3107, 0.5], ["F", "2c", 0.5, 0, 0.5], ["F", "4i", 0, 0.2959, 0], ["F", "8q", 0.1875, 0.1403, 0.5]], "relaxed_in": "r²SCAN", "starting_structure": "a calculated one from the Alexandria database"}, "values": {"band_gap_eV": 0.0, "gap_of_one_spin_eV": 7.81, "sizes_of_the_largest_moments_within_atomic_spheres_μB": {"F": 0.29, "Zn": 0.11}}, "ground_state": {"method": "r²SCAN", "program": "dft", "energy_above_hull_meV_per_atom": 80, "band_gap_eV": 0.0, "magnetic_order": "ferromagnetic"}, "notes_on_the_results": {"notes": ["It is a half-metal in HSE06: the majority spin has a gap of 7.81 eV, with the Fermi level about 0.6 eV above the gap's lower edge.", "In r²SCAN it is a half-metal too.", "The remaining notes are on the crystal's structure and ground state.", "The crystal lies 80 meV per atom above another structure of this formula, one built by analogy with a form of BaZnGaF₇, in space group P2_1/c.", "The crystal's carriers and moments are those of holes in its anions' p bands. A functional without exact exchange spreads such holes too far, and so can a hybrid on the same symmetric structure. A real crystal would probably trap them, on single anions or in bonds between two, and not be a magnetic metal."]}, "run_times": {"this_property": ["HSE06 single point with band energies (10 atoms, 147 k-points, bands at 13 k-points, spin-polarised): 51 s on 16 vCPUs (AMD EPYC)."]}}